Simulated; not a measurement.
{"formula": "BaSn5Te6", "space_group": "C2/m", "property": "spin–orbit splittings at the band edges", "method": {"name": "r²SCAN with spin–orbit coupling", "program": "dft", "known_error": "In our tests on 11 semiconductors with no atom heavier than tellurium, r²SCAN's split-off energies were typically 5% under the measured ones (in Carrier and Wei, arXiv:cond-mat/0403409), while its gaps are usually too narrow, and its spin splittings have had only one test against measurement (Sakano et al., arXiv:1205.3005)."}, "notes": ["The bands, and so the gap, were made self-consistent with spin–orbit coupling, with no atom moved.", "The crystal has an inversion, which with time reversal keeps every level twofold, so no band's spins are split.", "Coordinates of k are in the reciprocal axes of the conventional cell.", "The remaining notes are on the crystal's structure and ground state.", "Without spin–orbit coupling, a narrow gap in r²SCAN+rVV10 of a compound of Sb, Te, Hg or Tl can be too wide as well as too narrow.", "With spin–orbit coupling a gap in r²SCAN+rVV10 is usually too narrow, so it needn't be nearer the real one than the gap without."], "structure": {"cell": {"a": 7.958, "b": 13.688, "c": 7.897, "beta": 109.41}, "sites": [["Ba", "2a", 0, 0, 0], ["Sn", "2d", 0, 0.5, 0.5], ["Sn", "4g", 0, 0.3349, 0], ["Sn", "4h", 0, 0.1647, 0.5], ["Te", "4i", 0.267, 0, 0.747], ["Te", "8j", 0.2378, 0.3254, 0.7396]], "relaxed_in": "r²SCAN+rVV10", "starting_structure": "a calculated one from the Alexandria database"}, "values": {"r²SCAN_gap_without_the_coupling_eV": 0.6, "r²SCAN_gap_with_the_coupling_eV": 0.46, "valence_top_at": "zone-boundary point k = (0, 1, 0)", "conduction_bottom_at": "zone-boundary point k = (0, 1, 0)", "valence_spin_splitting_meV": 0, "valence_spin_splitting_coefficient_α_eV_Å": 0, "conduction_spin_splitting_meV": 0, "conduction_spin_splitting_coefficient_α_eV_Å": 0}, "ground_state": {"method": "r²SCAN+rVV10", "program": "dft", "energy_above_hull_meV_per_atom": 41, "magnetic_order": "none"}, "notes_on_the_results": {"notes": ["Without the coupling, neither edge is a threefold level that lies clear of the other bands, so no split-off energy is given."]}, "run_times": {"this_property": ["r²SCAN single point, 2 runs (12 atoms): 12 s (3×3×3 k-mesh) and 48 s (96 k-points) on 4 vCPUs (AMD EPYC).", "r²SCAN single point with band energies, 2 runs (12 atoms, 4×4×4 k-mesh): 15 s (bands at 67 k-points) and 17 s (bands at 94 k-points) on 16 vCPUs (AMD EPYC).", "r²SCAN single point with band energies (12 atoms, 4×4×4 k-mesh, bands at 15 k-points): 35 s on 4 vCPUs (AMD EPYC).", "r²SCAN+SOC single point with band energies (12 atoms, 36 k-points, with a search for the band edges over many further k-points): 28 s on 16 vCPUs (AMD EPYC).", "Together these used 22 vCPU-minutes."]}}